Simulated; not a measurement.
{"formula": "Ti4VIr3", "space_group": "Pmmm", "property": "magnetic ground state among collinear orders", "method": {"name": "r²SCAN", "program": "dft", "known_error": "On metals of V to Ni other than oxides and halides in our tests, it told rightly whether a magnet has a net moment or is an antiferromagnet in 82 of 96, made strong magnets' net moments 14% too large on average, and gave moments to 13 of 22 that have no magnetic order. Its competing phases and elements may have used any of our builds. Put on one zero, their energies agreed within 0.13 meV per atom in nine of ten, but about one magnetic run in fifty ended in another state."}, "notes": ["The moments are spins alone, and a site's is that within a sphere whose radius is about 0.4 of its atom's shortest bond.", "A label such as Ti1 counts that element's sites, in the structure's order.", "The values with spin–orbit coupling rest on a further run, with no atom moved and the spins started along c. All the others leave it out.", "Moments that are too large can reverse the polarisation's sign, as they do in iron.", "In our tests r²SCAN made most magnetic metals' net moments too large, a few by over half. A weak moment can be several times too large, and even a large one may not be real."], "caution": "Some of these results are doubtful; see the notes after them.", "values": {"magnetic_order": "ferromagnetic", "kind_of_order_is_decided_in_this_method": false, "net_moment_μB_per_formula_unit": 0.43, "magnetisation_T": 0.042, "site_moments_μB": {"Ti1": -0.04, "Ti2": -0.03, "Ti3": -0.06, "V": 0.6, "Ir1": -0.03}, "spin_polarisation_at_fermi_level_percent": -23, "with_spin_orbit": {"sizes_of_spin_moments_μB": {"V": 0.59}, "net_spin_moment_μB_per_formula_unit": 0.44}, "without_it_on_the_same_k_points": {"sizes_of_spin_moments_μB": {"V": 0.6}, "net_spin_moment_μB_per_formula_unit": 0.42}, "list_of_orders": [{"order": "spins opposed in none of the V–V pairs at 3.08 Å, none at 4.39 Å and all at 8.71 Å", "energy_meV_per_magnetic_atom": -0.6}, {"order": "spins opposed in none of the V–V pairs at 3.08 Å, none at 4.39 Å and half at 8.71 Å", "energy_meV_per_magnetic_atom": -0.4}, {"order": "parallel spins", "energy_meV_per_magnetic_atom": 0}, {"order": "spins opposed in none of the V–V pairs at 3.08 Å, all at 4.39 Å and all at 8.71 Å", "energy_meV_per_magnetic_atom": 0.7}]}, "structure": {"cell": {"a": 3.084, "b": 4.386, "c": 8.708}, "sites": [["Ti", "1a", 0, 0, 0], ["Ti", "1c", 0, 0, 0.5], ["Ti", "2r", 0, 0.5, 0.2425], ["V", "1f", 0.5, 0.5, 0], ["Ir", "1h", 0.5, 0.5, 0.5], ["Ir", "2s", 0.5, 0, 0.2526]], "relaxed_in": "r²SCAN", "starting_structure": "a calculated one from the Alexandria database"}, "ground_state": {"method": "r²SCAN", "program": "dft", "energy_above_hull_meV_per_atom": 42}, "notes_on_the_results": {"notes": ["By their coarse meshes of k-points, the list's energies can be several meV off.", "The polarisation is averaged over about 0.1 eV, and is negative since it favours the minority spin.", "Another structure of this formula, one built by analogy with a form of Ti₄MoIr₃, in space group I4/mmm, lies 37 meV per atom below the crystal.", "The magnetic order is undecided, since the lowest states are too close to rank with confidence. One of them has opposed spins and no net moment, and the values are for another.", "This is the lowest state found from 12 collinear starts. The list's distances and energies, per V, are from rougher runs with fewer k-points, on the structure relaxed from parallel spins. With the full k-points, and relaxed only where that promised a gain, the best other state lies 0.2 meV per V higher. The list leaves out further states, from +1.8 up."]}}